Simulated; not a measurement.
{"formula": "CuAuSe4", "space_group": "P2_1/m", "property": "point defect", "of": {"defect": "P on Se's site", "site": ["Se", "2e", 0.5676, 0.25, 0.632]}, "method": {"name": "HSE06 supercell at one k-point, with the atoms held where r²SCAN left them after a search in PBEsol, and corrected for its size", "program": "VASP 6.6.1, with our DFT code for the band gap and the permittivities, our DFT code for the step to the valence-band top, and pydefect 0.10.1 for the correction", "known_error": "Only two deep acceptors' levels were checked, which were 0.06 and 0.13 eV deeper than measured. Any check of this hybrid's levels against measurement, here or in the notes, used r²SCAN's step from the supercell's highest filled level to the valence-band top. None was repeated with the hybrid's own step, which is used here. That step is calculated in our DFT code, and is taken to be the same in VASP."}, "notes": ["Only the nearest neighbours are listed, so longer bonds may be left out.", "The remaining notes are on the crystal's structure and ground state.", "r²SCAN puts Cu's and Ag's filled d levels too high, so such a compound's gap is typically 0.6 to 1.1 eV too narrow, and can close."], "caution": "Some of these results are doubtful; see the notes after them.", "structure": {"cell": {"a": 4.488, "b": 7.453, "c": 8.124, "beta": 93.62}, "sites": [["Cu", "2e", 0.4605, 0.25, 0.3385], ["Au", "2a", 0, 0, 0], ["Se", "2e", 0.5676, 0.25, 0.632], ["Se", "2e", 0.6541, 0.25, 0.0675], ["Se", "4f", 0.1038, 0.4995, 0.3054]], "relaxed_in": "r²SCAN", "starting_structure": "a measured one from the Crystallography Open Database"}, "values": {"host_band_gap_eV": 0.48, "stable_charges": [0, -1], "transition_levels": [{"charges": "0/-1", "above_valence_band_eV": null, "below_conduction_band_eV": null}]}, "ground_state": {"method": "r²SCAN", "program": "our DFT code", "energy_above_hull_meV_per_atom": 0, "magnetic_order": "none"}, "notes_on_the_results": {"notes": ["Charges from +1 to −1 were calculated, in a supercell of 48 atoms whose images lie 11.0 Å apart. There, at one mean-value k-point, away from Γ, VASP relaxed eleven defect structures with PBEsol, and then, with r²SCAN, the best at each charge that the defect held. A relaxation stops, often at its first step in the second functional, once it is predicted to gain under 4 meV more in the first or 8 meV in the second, and that gain is counted. One that runs out of steps may have up to 50 meV left. The size correction (after Kumagai and Oba) uses a static permittivity of 12 to 22 by axis. Of three sites it is on the one that is lowest at a charge of −1, by 0.12 and 0.25 eV in PBEsol. Its other charges were started only there, and on another site its levels may differ.", "VASP then ran HSE06 on three of the defect's structures and on the perfect cell, with the atoms held. Those are the states that were stable in r²SCAN or might become so, and the hybrid hasn't tested any other charge. The valence-band top is the perfect cell's highest level, moved by HSE06's own step from its k-point to the true top, and the gap of 0.5 eV is HSE06's by our DFT code. These values leave out spin–orbit coupling, which widens the ground state's gap by 0.02 eV. The step from the perfect cell's highest filled level to the valence-band top is 0.30 eV, by two HSE06 runs in our DFT code on r²SCAN's structures: the perfect supercell at its one k-point, and the crystal's own cell on a k-mesh. Having only one k-point shifts that level, usually downwards through the exact exchange, and counting the step from it cancels that error.", "A carrier that is widely spread in r²SCAN isn't shown to be localised in the hybrid. In so small a cell its exchange with itself and the size correction then make its level too deep, so that isn't settled. In our tests such acceptors came out 0.15 to 0.35 eV deeper than measured.", "As the Fermi level rises through the gap, the defect's charge goes from 0 to −1. (0/−1) isn't settled, and came out 0.39 eV above the valence-band top and 0.09 eV below the conduction-band bottom. No positive state was found to be stable in the gap (though the crossing (+1/0) lies only 0.06 eV inside the valence band).", "At a charge of −1, it has 2 Se at 2.28 Å and 1 Cu at 2.29 Å, where Se had 1 Cu at 2.40 Å and 2 Se at 2.41 Å. At a charge of 0, with one unpaired electron and 39% of the atoms' spin on one P, it has 2 Se at 2.27 Å and 1 Cu at 2.28 Å, where Se had 1 Cu at 2.40 Å and 2 Se at 2.41 Å."]}, "run_times": {"this_property": ["Our DFT code, r²SCAN single point (12 atoms, 45 k-points): 13 s on 4 vCPUs (Intel Xeon).", "Our DFT code, HSE06 single point with band energies (12 atoms, 54 k-points, bands at 8 k-points): 5.4 min on 16 vCPUs (Intel Xeon).", "Our DFT code, HSE06 single point (12 atoms, 54 k-points): 2.1 min on 16 vCPUs (Intel Xeon).", "Our DFT code, r²SCAN single point with band energies (12 atoms, 72 k-points, bands at 4 k-points): 19 s on 4 vCPUs (Intel Xeon).", "Our DFT code, r²SCAN DFPT Γ-point phonons, permittivity and Born charges with their ground state (12 atoms, 160 k-points, further k-points of its own for the field's response): 6.1 min on 16 vCPUs (AMD EPYC).", "pydefect, finite-size charge corrections, 12 runs: 2 to 4 s each on 4 vCPUs, summing to 34 s.", "Our DFT code, HSE06 single point of the perfect supercell for the step to the valence-band top (48 atoms, 1 k-point): 61 s on 16 vCPUs (Intel Xeon).", "Our DFT code, HSE06 single point with band edges for the step to the valence-band top (12 atoms, 72 k-points): 49 s on 16 vCPUs (Intel Xeon).", "Its runs, timed or not, include those on the perfect crystal, and the semilocal search for the defect's structures."]}}